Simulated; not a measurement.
{"formula": "La3Y12Sc", "space_group": "P4/mmm", "property": "altermagnetism and spin splitting", "method": {"name": "r²SCAN", "program": "dft", "known_error": "Its classing of a given order agreed with a second analysis for all 137 antiferromagnets in our tests, so it is as sure as the calculated order and structure."}, "notes": ["In the calculated order, spins are opposed in all of the Sc–Sc pairs at 5.09 Å and in none at 7.20 Å. The real crystal's pattern can be another.", "The remaining notes are on the crystal's structure and ground state.", "r²SCAN can give a metal moments that are too large, or that the real one lacks, and can choose the wrong order."], "structure": {"cell": {"a": 5.093, "c": 20.918}, "sites": [["La", "1a", 0, 0, 0], ["La", "2g", 0, 0, 0.2537], ["Y", "1c", 0.5, 0.5, 0], ["Y", "1d", 0.5, 0.5, 0.5], ["Y", "2h", 0.5, 0.5, 0.2555], ["Y", "4i", 0, 0.5, 0.1272], ["Y", "4i", 0, 0.5, 0.3808], ["Sc", "1b", 0, 0, 0.5]], "relaxed_in": "r²SCAN", "starting_structure": "a calculated one from the Alexandria database"}, "values": {"is_altermagnet": false, "largest_spin_moment_within_a_sphere_μB": 0.86}, "ground_state": {"method": "r²SCAN", "program": "dft", "energy_above_hull_meV_per_atom": 41, "magnetic_order": "antiferromagnetic"}, "notes_on_the_results": {"notes": ["It isn't an altermagnet, since a translation takes one spin's atoms to the other's, which makes the two spins' bands the same at every k-point. None of the orders that were searched is one."]}}